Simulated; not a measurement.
{"material": "amorphous SiO₂/largely crystalline HfO₂ with an oxide layer of Ta, at 10.9×10¹⁴ cations/cm²", "family": "thinner and thicker dipole layers between amorphous silica and largely crystalline hafnia", "design": {"dopant": "Ta", "codopant": null, "share": 50, "cations": 12}, "added_cations_1e14_per_cm2": {"Ta": 10.88}, "method": "Learned potentials made this structure. NEP89 quenched the two films, and PET-MAD relaxed them, and then, with every mass set to 25 u, melted the middle of the stack at 5000 K, held it at 3200 K for 4.5 ps, cooled it to 1400 K in 9 ps and then to 100 K, and relaxed it. r²SCAN at 500 eV (PAW, Γ point, dipole correction) then relaxed it for up to 12 steps, towards 0.12 eV/Å. Atoms tagged 0 stayed where the potentials put them, and those tagged 2 moved as one body. The undoped stacks' and crystalline oxides' values were calculated beforehand in the DFT code, with the same PAW files. A threshold shift is the vacuum step of a blank, which is the same stack with a layer of HfO₂, less this stack's. The blank's layer has as many cations as this one. What HSE06 adds to the blank is taken from a blank with eight. No cell was tested for whether bonds still join the silica to the hafnia.", "check_against_measurements": "At this dose the method failed its check. With La, Al and Y, mean shifts from the blank were 0.37 V off, where predicting no shift gives 0.29, though the three came out in the measured order. From the stack with no layer, which wasn't the check's zero, they were 0.20 V off. The measured values were interpolated or scaled from other doses, and the other elements and quantities are unchecked at this one. Measured with Ta alone, in other stacks: about +0.1 V from a cap of unknown dose (Sato et al., VLSI Symposium 2008).", "limits": "There is no silicon channel, gate metal or fixed charge, and the layer was put at the interface by hand. The potentials have no explicit long-range electrostatics. PET-MAD's energies favour large dipoles more than r²SCAN's do, so it probably exaggerates differences between layers. The slab's free faces can set its gap. The melt's height is fixed by an assumed volume for each oxide, which the added thickness mostly repeats.", "note": "This is one small glass. Its step scatters from glass to glass by 0.6 to 1.2 V, depending on the layer, so only the mean of many is a prediction. A state's shares are as the DFT code divides it among the atoms, and another division would give other shares.", "zero_of_the_shifts": "The blank only adds HfO₂ to HfO₂, which should shift nothing, yet its vacuum step lies 0.41 ± 0.05 V from that of the stack with no layer, for an unknown cause. So the zero of these shifts is unsure by about that much, and those from the blank were mostly more negative than the measured ones. This layer's mean shift is negative from the blank and positive from the stack with no layer, so the calculation doesn't show which way it moves a threshold.", "threshold_shift_of_all_cells_V": {"mean": -0.365, "standard_error": 0.061, "cells": 128, "mean_from_the_stack_with_no_layer": 0.045}, "r2SCAN": {"vacuum_step_hafnia_less_silica_eV": -1.736, "slab_gap_eV": 3.877, "highest_filled_state_shares": {"Si": 0.01, "O": 0.96, "Hf": 0.01, "Ta": 0.02}, "lowest_empty_state_shares": {"Si": 0.0, "O": 0.34, "Hf": 0.08, "Ta": 0.58}, "threshold_shift_V": 0.073, "largest_force_left_eV_per_angstrom": 0.07, "dopants": {"Ta": {"effective_coordination_number": 5.33, "oxygen_bond_angstrom": 1.958, "share_of_its_oxygens_on_Si": 0.24, "share_of_its_oxygens_on_Hf": 0.57}}, "Si_O_Si_bridges": 42, "oxygens_on_one_Si": 12, "O_O_bonds": 0}, "structure_from_the_learned_potentials": {"cell_angstrom": [10.5, 10.5, 31.0], "elements": "Si O O Si O O O O O O O O O O Si O O O O Si O Si O Si O O O Si O O Si O Si Si O O O O O Si O O Si Si Si Si Si O O O O O O Si Si O O O Si Si Si Si O O O O O O Si Si O O O O O Hf O O Hf Hf O O O Hf Hf O Hf O Hf O O Hf O O O O O O O O O O Hf Hf O Hf O Hf Hf Hf O O Hf O O O O O O O O Hf O O O O O O Hf O O Hf O Hf Hf O Hf O Hf Hf Hf O O O Ta Ta O O O Ta O O Ta O O O O O O O O O Ta O O O Ta Ta Ta O Ta O O O Ta O O Ta O O O O O O Ta O", "tags": "011000001100101101111111010100100110011011101011111001101100001100000110122221121212221222111222221221211121111121112211121121211222111122212122111111111111111111111111111111111111111111", "positions_angstrom": [[5.218, 5.362, 7.859], [2.602, 8.116, 11.597], [8.872, 3.435, 9.191], [4.324, 3.213, 5.97], [1.137, 1.319, 5.786], [6.629, 0.207, 5.988], [0.399, 10.289, 7.94], [4.559, 6.758, 7.3], [3.115, 3.64, 9.701], [0.802, 10.247, 11.218], [2.836, 3.386, 5.328], [2.194, 7.564, 6.516], [0.981, 8.04, 9.58], [7.838, 1.337, 8.106], [1.65, 3.277, 9.2], [9.171, 5.995, 10.023], [4.456, 1.588, 6.099], [9.281, 9.424, 9.84], [6.309, 7.765, 12.311], [9.258, 4.302, 13.745], [5.266, 5.384, 9.441], [4.227, 9.971, 9.328], [3.139, 0.462, 10.025], [6.064, 3.757, 11.568], [0.028, 6.51, 5.368], [9.135, 10.341, 12.63], [10.154, 7.907, 7.521], [1.865, 7.143, 10.58], [5.563, 3.87, 5.094], [4.366, 4.037, 7.393], [9.84, 6.435, 11.444], [4.326, 9.26, 6.148], [7.028, 4.199, 5.796], [9.628, 4.824, 8.965], [9.697, 7.994, 11.873], [3.38, 8.829, 8.512], [7.637, 2.713, 6.004], [5.048, 9.31, 10.559], [6.248, 2.506, 12.557], [1.472, 2.885, 6.065], [2.733, 6.748, 13.954], [6.361, 10.378, 12.527], [5.424, 9.137, 12.152], [0.607, 7.782, 6.198], [2.727, 8.192, 13.202], [0.201, 0.11, 6.319], [9.828, 9.569, 11.399], [4.514, 4.304, 11.611], [9.159, 5.632, 12.68], [6.797, 5.053, 12.21], [4.15, 9.031, 13.227], [1.792, 2.91, 7.656], [9.182, 0.542, 6.007], [3.925, 4.904, 10.243], [7.787, 2.273, 9.498], [9.522, 5.233, 7.417], [6.492, 3.155, 10.068], [1.115, 2.088, 10.154], [10.381, 8.952, 8.753], [7.81, 1.194, 6.504], [5.103, 0.162, 6.54], [3.623, 8.076, 7.087], [0.685, 4.558, 9.294], [8.145, 1.38, 10.791], [5.194, 0.178, 8.148], [0.514, 9.245, 5.484], [6.644, 5.122, 7.091], [0.252, 3.848, 5.592], [9.777, 5.136, 5.83], [1.887, 0.914, 10.96], [3.004, 6.195, 9.988], [8.309, 4.967, 5.108], [0.17, 8.719, 18.579], [5.525, 8.443, 24.081], [5.526, 5.724, 23.897], [2.029, 6.978, 25.478], [2.027, 5.724, 23.897], [2.188, 2.246, 20.317], [9.051, 6.0, 21.796], [5.523, 1.723, 25.47], [4.381, 0.051, 19.98], [3.773, 0.43, 25.835], [5.569, 7.973, 20.407], [7.274, 9.56, 24.367], [0.276, 4.315, 24.384], [2.022, 3.198, 24.088], [3.588, 8.725, 20.504], [7.272, 2.87, 25.904], [9.022, 1.723, 25.473], [9.025, 3.201, 24.092], [7.296, 1.902, 22.012], [3.85, 3.454, 20.671], [9.028, 7.546, 20.326], [7.274, 8.124, 25.901], [2.018, 0.474, 23.883], [9.029, 5.729, 23.903], [9.022, 0.476, 23.884], [2.027, 8.445, 24.08], [0.346, 7.151, 21.878], [0.273, 2.869, 25.906], [5.523, 0.472, 23.883], [9.236, 3.433, 16.4], [3.775, 4.313, 24.377], [2.17, 0.865, 21.79], [1.115, 8.991, 16.222], [5.476, 6.149, 21.784], [3.777, 8.126, 25.899], [2.028, 5.971, 21.769], [1.997, 8.066, 17.744], [0.37, 3.355, 20.523], [1.936, 7.474, 19.918], [3.764, 4.643, 22.292], [5.526, 6.976, 25.479], [5.653, 2.452, 20.287], [8.958, 2.24, 20.269], [7.28, 4.567, 22.144], [7.272, 0.428, 25.84], [3.778, 5.681, 25.852], [3.684, 7.16, 21.881], [5.836, 9.498, 16.356], [4.46, 1.392, 14.833], [3.776, 9.561, 24.363], [9.2, 9.992, 20.126], [3.915, 1.954, 22.091], [7.276, 5.681, 25.857], [0.31, 1.818, 21.951], [9.026, 8.447, 24.089], [4.825, 1.077, 17.55], [9.034, 0.784, 21.779], [5.526, 3.197, 24.085], [0.283, 5.682, 25.86], [2.022, 1.723, 25.471], [9.072, 4.684, 20.345], [5.561, 0.771, 21.636], [7.182, 7.963, 16.197], [0.317, 4.623, 22.245], [0.277, 9.563, 24.365], [0.27, 0.428, 25.84], [9.028, 6.98, 25.485], [9.034, 10.174, 17.984], [7.275, 4.315, 24.382], [8.359, 7.771, 14.387], [3.773, 2.87, 25.901], [0.28, 8.126, 25.899], [0.403, 2.698, 16.815], [7.72, 1.249, 12.712], [6.043, 6.791, 14.875], [0.057, 9.729, 22.212], [10.348, 0.927, 17.314], [7.392, 3.381, 20.527], [0.3, 4.372, 14.24], [7.288, 7.122, 21.928], [7.583, 4.288, 16.797], [3.841, 8.782, 18.324], [7.355, 9.754, 22.171], [1.815, 9.892, 20.434], [0.914, 6.136, 11.443], [6.26, 3.123, 16.123], [1.548, 1.753, 15.33], [1.308, 8.926, 13.675], [8.044, 4.895, 14.699], [8.984, 9.052, 16.309], [7.389, 8.615, 20.508], [3.794, 9.858, 22.252], [7.378, 3.763, 18.573], [7.42, 0.964, 14.674], [0.269, 8.629, 20.55], [10.394, 8.474, 14.913], [6.096, 1.208, 15.954], [0.425, 3.214, 18.55], [7.153, 6.498, 13.457], [2.976, 3.983, 14.22], [0.23, 6.725, 15.097], [1.676, 4.098, 16.468], [2.888, 2.143, 14.146], [6.688, 10.434, 19.972], [2.292, 6.507, 16.66], [5.503, 10.084, 18.359], [2.111, 4.691, 20.29], [7.413, 6.137, 17.056], [7.268, 8.682, 18.407], [8.896, 2.845, 13.16], [7.333, 0.718, 17.479], [5.38, 4.922, 20.28], [1.794, 5.408, 15.093], [2.438, 1.472, 12.417]]}, "structure_after_r2SCAN": {"cell_angstrom": [10.5, 10.5, 31.0], "elements": "Si O O Si O O O O O O O O O O Si O O O O Si O Si O Si O O O Si O O Si O Si Si O O O O O Si O O Si Si Si Si Si O O O O O O Si Si O O O Si Si Si Si O O O O O O Si Si O O O O O Hf O O Hf Hf O O O Hf Hf O Hf O Hf O O Hf O O O O O O O O O O Hf Hf O Hf O Hf Hf Hf O O Hf O O O O O O O O Hf O O O O O O Hf O O Hf O Hf Hf O Hf O Hf Hf Hf O O O Ta Ta O O O Ta O O Ta O O O O O O O O O Ta O O O Ta Ta Ta O Ta O O O Ta O O Ta O O O O O O Ta O", "tags": "011000001100101101111111010100100110011011101011111001101100001100000110122221121212221222111222221221211121111121112211121121211222111122212122111111111111111111111111111111111111111111", "positions_angstrom": [[5.218, 5.362, 7.859], [2.771, 8.099, 11.459], [8.863, 3.466, 9.195], [4.324, 3.213, 5.97], [1.137, 1.319, 5.786], [6.629, 0.207, 5.988], [0.399, 10.289, 7.94], [4.559, 6.758, 7.3], [3.135, 3.582, 9.721], [0.882, 10.212, 11.168], [2.836, 3.386, 5.328], [2.194, 7.564, 6.516], [1.003, 8.033, 9.553], [7.838, 1.337, 8.106], [1.663, 3.26, 9.2], [9.241, 6.041, 9.986], [4.456, 1.588, 6.099], [9.3, 9.408, 9.858], [6.442, 7.759, 12.221], [9.399, 4.289, 13.651], [5.304, 5.347, 9.44], [4.259, 9.959, 9.312], [3.19, 0.462, 9.997], [6.116, 3.728, 11.539], [0.028, 6.51, 5.368], [9.262, 10.332, 12.641], [10.154, 7.907, 7.521], [1.948, 7.138, 10.498], [5.563, 3.87, 5.094], [4.366, 4.037, 7.393], [9.941, 6.446, 11.396], [4.326, 9.26, 6.148], [7.028, 4.199, 5.796], [9.653, 4.831, 8.958], [9.786, 7.99, 11.877], [3.38, 8.829, 8.512], [7.637, 2.713, 6.004], [5.151, 9.323, 10.504], [6.347, 2.5, 12.552], [1.472, 2.885, 6.065], [2.904, 6.71, 13.784], [6.497, 10.366, 12.481], [5.559, 9.136, 12.078], [0.607, 7.782, 6.198], [2.882, 8.167, 13.067], [0.201, 0.11, 6.319], [9.911, 9.561, 11.39], [4.565, 4.271, 11.598], [9.256, 5.595, 12.589], [6.876, 5.027, 12.132], [4.286, 9.02, 13.139], [1.792, 2.91, 7.656], [9.182, 0.542, 6.007], [3.956, 4.854, 10.225], [7.814, 2.27, 9.477], [9.522, 5.233, 7.417], [6.491, 3.093, 10.045], [1.121, 2.062, 10.138], [10.381, 8.952, 8.753], [7.81, 1.194, 6.504], [5.103, 0.162, 6.54], [3.623, 8.076, 7.087], [0.699, 4.54, 9.311], [8.238, 1.385, 10.758], [5.194, 0.178, 8.148], [0.514, 9.245, 5.484], [6.644, 5.122, 7.091], [0.252, 3.848, 5.592], [9.777, 5.136, 5.83], [1.938, 0.903, 10.919], [3.025, 6.128, 9.891], [8.309, 4.967, 5.108], [0.395, 8.712, 18.409], [5.791, 8.399, 23.903], [5.792, 5.68, 23.718], [2.294, 6.934, 25.3], [2.293, 5.681, 23.718], [2.454, 2.19, 20.14], [9.306, 5.951, 21.613], [5.789, 1.679, 25.292], [4.614, 0.02, 19.834], [4.039, 0.386, 25.656], [5.812, 7.902, 20.25], [7.54, 9.517, 24.189], [0.541, 4.272, 24.206], [2.288, 3.154, 23.91], [3.836, 8.67, 20.323], [7.537, 2.826, 25.726], [9.288, 1.679, 25.294], [9.29, 3.157, 23.913], [7.563, 1.849, 21.853], [4.115, 3.412, 20.486], [9.274, 7.486, 20.143], [7.54, 8.081, 25.722], [2.284, 0.431, 23.705], [9.295, 5.685, 23.725], [9.287, 0.432, 23.706], [2.293, 8.401, 23.902], [0.6, 7.1, 21.694], [0.538, 2.826, 25.728], [5.789, 0.428, 23.704], [9.428, 3.433, 16.296], [4.04, 4.269, 24.199], [2.446, 0.818, 21.607], [1.284, 8.974, 16.047], [5.718, 6.107, 21.601], [4.042, 8.083, 25.721], [2.281, 5.921, 21.59], [2.217, 8.081, 17.566], [0.639, 3.296, 20.367], [2.172, 7.439, 19.727], [4.027, 4.602, 22.112], [5.791, 6.933, 25.301], [5.919, 2.402, 20.128], [9.226, 2.169, 20.095], [7.537, 4.519, 21.962], [7.537, 0.384, 25.661], [4.044, 5.638, 25.673], [3.918, 7.12, 21.706], [6.034, 9.501, 16.206], [4.662, 1.369, 14.71], [4.042, 9.517, 24.185], [9.423, 9.932, 19.964], [4.175, 1.925, 21.921], [7.542, 5.638, 25.679], [0.579, 1.756, 21.776], [9.292, 8.404, 23.911], [5.013, 1.075, 17.439], [9.294, 0.73, 21.607], [5.791, 3.153, 23.907], [0.549, 5.638, 25.682], [2.287, 1.679, 25.293], [9.347, 4.624, 20.179], [5.815, 0.736, 21.481], [7.351, 7.932, 16.095], [0.58, 4.577, 22.074], [0.542, 9.519, 24.187], [0.536, 0.384, 25.662], [9.294, 6.936, 25.307], [9.242, 10.15, 17.83], [7.54, 4.271, 24.204], [8.484, 7.711, 14.293], [4.038, 2.827, 25.722], [0.546, 8.082, 25.721], [0.604, 2.689, 16.662], [7.842, 1.256, 12.666], [6.164, 6.752, 14.802], [0.306, 9.674, 22.032], [10.504, 0.922, 17.139], [7.67, 3.316, 20.363], [0.449, 4.347, 14.126], [7.543, 7.067, 21.762], [7.77, 4.287, 16.662], [4.082, 8.753, 18.163], [7.627, 9.695, 22.008], [2.071, 9.84, 20.27], [1.014, 6.167, 11.422], [6.426, 3.11, 16.036], [1.779, 1.74, 15.241], [1.47, 8.891, 13.529], [8.19, 4.868, 14.62], [9.154, 9.021, 16.172], [7.63, 8.556, 20.349], [4.062, 9.815, 22.076], [7.618, 3.716, 18.439], [7.645, 0.975, 14.623], [0.515, 8.581, 20.372], [10.544, 8.46, 14.755], [6.257, 1.206, 15.835], [0.68, 3.16, 18.4], [7.253, 6.475, 13.367], [3.157, 3.968, 14.116], [0.393, 6.709, 14.941], [1.858, 4.12, 16.341], [3.086, 2.132, 14.033], [6.924, 10.384, 19.838], [2.485, 6.528, 16.484], [5.739, 10.086, 18.218], [2.364, 4.644, 20.114], [7.628, 6.12, 16.966], [7.476, 8.642, 18.259], [9.035, 2.836, 13.067], [7.5, 0.678, 17.388], [5.606, 4.9, 20.095], [1.958, 5.402, 14.948], [2.527, 1.459, 12.348]]}, "run_times": ["melt and quench of 2 cells with the learned potential PET-MAD, 64 runs (186 atoms): 2,757 to 5,511 s each on 4 vCPUs (AMD EPYC, Intel Xeon).", "r²SCAN relaxation, 128 runs (186 atoms): 140 to 1,916 s each on 16 vCPUs (AMD EPYC, Intel Xeon).", "HSE06 single point, 4 runs (186 atoms): 699 to 1,373 s each on 16 vCPUs (AMD EPYC, Intel Xeon)."]}